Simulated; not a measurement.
{"material": "amorphous B₀.₈Ge₀.₂O₁.₃₇N₀.₁₅ on InGaAs₂", "family": "amorphous insulators on silicon, germanium and other cubic channels", "design": {"channel": "InGaAs2", "host": "B", "guest": "Ge", "share": 0.2, "nitrogen": 0.1}, "what": "one periodic stack of amorphous B₀.₈Ge₀.₂O₁.₃₇N₀.₁₅ and InGaAs₂(001), with two interfaces", "formula": "Ga24In24As40B56Ge14N12O106", "method": "A stack is periodic, with two abrupt interfaces on InGaAs₂(001), and has no native oxide, interlayer, hydrogen or fixed charge. Both of the channel's faces end in Ga and In. The insulator has just enough extra anions to take the electrons of the faces' cut bonds. The channel is an unstrained, ordered cell of eight atoms, and not a random alloy. The insulator was melted and quenched between the faces by the learned potential PET-MAD, with every mass set to 25 u, under restraints that keep the channel whole, its back bonds free of anions, the anions apart and the film unpolarised. Then r²SCAN relaxed it for up to about eight steps at one k-point, with the channel's inner planes held, and lined up the two sides by the potentials at their atoms. The insulator's edges are medians over 6 cells of the glass alone, which PET-MAD quenched and r²SCAN relaxed. They are from PBE0 with 1/ε∞ of exact exchange, in one snapshot of PET-MAD's zero-point and 300 K vibrations. The channel's edges are HSE06's at r²SCAN's lattice, with the valence edge raised as spin–orbit coupling raises r²SCAN's. The code is our DFT code, but for the channel's lattice and spin–orbit shift and the glass's ε∞, which are VASP's.", "check_against_measurements": {"summary": "This method failed its check, against internal photoemission from one group on 12 channels and photoemission from seven groups on silicon. Between channels, a change in the insulator's conduction edge over the channel's valence edge was 0.68 eV off (root mean square), where 0.5 was allowed and predicting no change gives 0.70. A change of insulator was 0.69 eV off for electrons, against 0.64, and 0.87 for holes, against 0.92. Without silica, both were about twice as far off as predicting no change. Against internal photoemission, the conduction edges of insulators other than silica lay 0.5 eV too low on silicon, on average, and 0.5 eV too high on germanium. Barriers for holes were 0.7 eV too high on average, and Al₂O₃'s and HfO₂'s on silicon 0.9 to 2.3 eV too high. Nine of the alloy channels weren't compared, SiGe among them. The channel's gap, which the barrier for electrons subtracts, is unchecked, as are the density, the permittivity and the bonds.", "properties": {}}, "caveats": ["The potential feels no long-range field, and it sets where the ions near the interface end up, and so the interface's dipole. Melting eight pairs again in r²SCAN moved their mean barriers by up to 0.7 eV, and the standard errors leave that out.", "A stack has a gap if r²SCAN gives it over 0.3 eV at its one k-point. The others are averaged in, and the mean is unsound if they are the majority.", "By our own rule, a cell is partly crystallised if its cations' strongest Bragg peak is over half a perfect crystal's. Glassy ones have 0.15 to 0.4 of it, and some lie between.", "The hybrid's gaps of these glasses can miss those of real films by about 2 eV either way. Silica's is 9.9 eV against a measured 8.9 (Afanas'ev and Stesmans, 2000)."], "this_stack": {"electron_barrier_ev": 3.96, "hole_barrier_ev": 3.755, "r2scan_gap_at_one_k_point_ev": 1.597}, "mean_of_all_stacks": {"electron_barrier_ev": null, "hole_barrier_ev": null, "percent_with_a_gap": 10.0}, "partly_crystallised": false, "strongest_bragg_peak_of_the_cations": 0.125, "mean_atom_of_the_channel_faces": {"bonds_to_insulator_anions": 2.188, "bonds_to_insulator_cations": 0.062, "bonds_along_the_face": 0.0, "share_with_under_four_bonds": 0.062}, "largest_force_left_ev_angstrom": 0.288, "quench_ps": 14.4, "structure_from_learned_potential": {"lattice_angstrom": [[11.782, 0.0, 0.0], [0.0, 11.782, 0.0], [0.0, 0.0, 34.209]], "sites_fractional": [["Ga", 0.0257, 0.0436, 0.4289], ["In", 0.2513, 0.2526, 0.4241], ["Ga", 0.001, 0.4959, 0.4304], ["In", 0.2509, 0.7674, 0.4246], ["Ga", 0.4857, 0.9864, 0.4248], ["In", 0.7631, 0.2755, 0.4273], ["Ga", 0.4974, 0.4905, 0.4299], ["In", 0.6897, 0.7017, 0.4265], ["As", 0.1148, 0.3799, 0.3846], ["As", 0.3906, 0.1297, 0.3843], ["As", 0.1112, 0.8921, 0.386], ["As", 0.3901, 0.6301, 0.3882], ["As", 0.6124, 0.3761, 0.3849], ["As", 0.888, 0.1372, 0.3865], ["As", 0.61, 0.8682, 0.3852], ["As", 0.88, 0.6303, 0.392], ["Ga", 0.0028, 0.2532, 0.3427], ["In", 0.2521, 0.0035, 0.343], ["Ga", 0.9977, 0.7539, 0.3462], ["In", 0.2536, 0.5064, 0.3449], ["Ga", 0.5033, 0.252, 0.342], ["In", 0.7539, 0.0017, 0.3456], ["Ga", 0.4978, 0.7476, 0.3421], ["In", 0.7541, 0.5045, 0.3447], ["As", 0.1151, 0.125, 0.3013], ["As", 0.385, 0.375, 0.3013], ["As", 0.1151, 0.625, 0.3013], ["As", 0.385, 0.875, 0.3013], ["As", 0.6151, 0.125, 0.3013], ["As", 0.885, 0.375, 0.3013], ["As", 0.6151, 0.625, 0.3013], ["As", 0.885, 0.875, 0.3013], ["Ga", 0.0, 0.0, 0.2583], ["In", 0.25, 0.25, 0.2583], ["Ga", 0.0, 0.5, 0.2583], ["In", 0.25, 0.75, 0.2583], ["Ga", 0.5, 0.0, 0.2583], ["In", 0.75, 0.25, 0.2583], ["Ga", 0.5, 0.5, 0.2583], ["In", 0.75, 0.75, 0.2583], ["As", 0.1151, 0.375, 0.2153], ["As", 0.385, 0.125, 0.2153], ["As", 0.1151, 0.875, 0.2153], ["As", 0.385, 0.625, 0.2153], ["As", 0.6151, 0.375, 0.2153], ["As", 0.885, 0.125, 0.2153], ["As", 0.6151, 0.875, 0.2153], ["As", 0.885, 0.625, 0.2153], ["Ga", 0.0, 0.25, 0.1722], ["In", 0.25, 0.0, 0.1722], ["Ga", 0.0, 0.75, 0.1722], ["In", 0.25, 0.5, 0.1722], ["Ga", 0.5, 0.25, 0.1722], ["In", 0.75, 0.0, 0.1722], ["Ga", 0.5, 0.75, 0.1722], ["In", 0.75, 0.5, 0.1722], ["As", 0.1151, 0.125, 0.1292], ["As", 0.385, 0.375, 0.1292], ["As", 0.1151, 0.625, 0.1292], ["As", 0.385, 0.875, 0.1292], ["As", 0.6151, 0.125, 0.1292], ["As", 0.885, 0.375, 0.1292], ["As", 0.6151, 0.625, 0.1292], ["As", 0.885, 0.875, 0.1292], ["Ga", 0.0025, 0.0039, 0.0859], ["In", 0.2588, 0.2407, 0.0844], ["Ga", 0.997, 0.4985, 0.0878], ["In", 0.2478, 0.7526, 0.0858], ["Ga", 0.503, 0.0011, 0.0874], ["In", 0.7464, 0.2521, 0.0822], ["Ga", 0.5022, 0.4929, 0.0873], ["In", 0.7579, 0.7429, 0.088], ["As", 0.1132, 0.3742, 0.0472], ["As", 0.3896, 0.1071, 0.0403], ["As", 0.1123, 0.8761, 0.0417], ["As", 0.3879, 0.6195, 0.0464], ["As", 0.5947, 0.3708, 0.0388], ["As", 0.895, 0.1261, 0.0402], ["As", 0.6319, 0.8801, 0.047], ["As", 0.8815, 0.6161, 0.0425], ["Ga", 0.0076, 0.2644, 0.9986], ["In", 0.2662, 0.9631, 0.995], ["Ga", 0.0102, 0.7323, 0.0014], ["In", 0.2218, 0.5233, 0.0079], ["Ga", 0.4654, 0.2457, 0.9909], ["In", 0.7876, 0.9675, 0.0017], ["Ga", 0.5151, 0.7485, 0.0122], ["In", 0.7152, 0.5247, 0.0025], ["O", 0.1278, 0.2107, 0.97], ["B", 0.0558, 0.054, 0.9112], ["B", 0.0753, 0.5631, 0.7192], ["O", 0.2217, 0.6742, 0.4857], ["O", 0.0971, 0.7676, 0.9196], ["O", 0.8013, 0.0613, 0.7118], ["O", 0.8969, 0.8873, 0.7184], ["B", 0.86, 0.9348, 0.4758], ["O", 0.6111, 0.0565, 0.7331], ["B", 0.8227, 0.4435, 0.5519], ["B", 0.3343, 0.3784, 0.4883], ["O", 0.4806, 0.564, 0.757], ["O", 0.9232, 0.5507, 0.8414], ["O", 0.2254, 0.1926, 0.7604], ["O", 0.9806, 0.2874, 0.5843], ["B", 0.3467, 0.0886, 0.9194], ["Ge", 0.6104, 0.0008, 0.5768], ["B", 0.3221, 0.1509, 0.7443], ["O", 0.0685, 0.5232, 0.4803], ["N", 0.7166, 0.8838, 0.6325], ["O", 0.19, 0.9271, 0.4835], ["N", 0.1197, 0.2213, 0.6667], ["O", 0.3828, 0.0597, 0.757], ["O", 0.0733, 0.7567, 0.7609], ["O", 0.8949, 0.8182, 0.9746], ["O", 0.1104, 0.2883, 0.8053], ["O", 0.2558, 0.9539, 0.6931], ["O", 0.3851, 0.4, 0.453], ["B", 0.4425, 0.4543, 0.7616], ["O", 0.9918, 0.5835, 0.746], ["O", 0.0842, 0.7133, 0.6255], ["O", 0.4397, 0.0077, 0.6749], ["B", 0.0144, 0.5203, 0.8635], ["Ge", 0.2548, 0.7028, 0.6022], ["O", 0.7904, 0.2296, 0.5938], ["B", 0.9893, 0.7855, 0.6242], ["O", 0.0757, 0.8677, 0.5341], ["B", 0.785, 0.2331, 0.8042], ["B", 0.914, 0.351, 0.4901], ["O", 0.7336, 0.4123, 0.5748], ["O", 0.0626, 0.9326, 0.6799], ["O", 0.4347, 0.0153, 0.9197], ["O", 0.8364, 0.8468, 0.5015], ["O", 0.198, 0.8915, 0.8754], ["B", 0.9895, 0.6785, 0.7692], ["O", 0.0488, 0.5843, 0.8951], ["O", 0.0716, 0.4237, 0.854], ["B", 0.5931, 0.5983, 0.7599], ["O", 0.6957, 0.0233, 0.534], ["Ge", 0.6002, 0.386, 0.9263], ["O", 0.9448, 0.0835, 0.9188], ["O", 0.7923, 0.7025, 0.8517], ["B", 0.8294, 0.9697, 0.7349], ["O", 0.6821, 0.5251, 0.7611], ["Ge", 0.6214, 0.6177, 0.5064], ["B", 0.6941, 0.1091, 0.7113], ["O", 0.6691, 0.9916, 0.8241], ["O", 0.8933, 0.3859, 0.4515], ["B", 0.4207, 0.502, 0.547], ["B", 0.1858, 0.204, 0.7979], ["B", 0.113, 0.3976, 0.8182], ["Ge", 0.3972, 0.8658, 0.5648], ["O", 0.295, 0.1125, 0.9551], ["O", 0.9639, 0.7032, 0.5391], ["O", 0.5983, 0.0961, 0.8918], ["O", 0.637, 0.684, 0.8935], ["O", 0.3277, 0.4348, 0.763], ["N", 0.499, 0.493, 0.9284], ["B", 0.1648, 0.8696, 0.9153], ["O", 0.7691, 0.0333, 0.948], ["O", 0.8216, 0.7051, 0.9217], ["Ge", 0.1105, 0.0982, 0.6314], ["O", 0.2463, 0.2987, 0.4847], ["O", 0.91, 0.3523, 0.971], ["O", 0.7404, 0.4363, 0.949], ["O", 0.5574, 0.3003, 0.6428], ["N", 0.6722, 0.854, 0.6585], ["O", 0.3452, 0.7865, 0.5231], ["Ge", 0.6595, 0.3776, 0.7525], ["B", 0.751, 0.6962, 0.8889], ["N", 0.3273, 0.8282, 0.6092], ["Ge", 0.6781, 0.0719, 0.4865], ["B", 0.9988, 0.8044, 0.5531], ["O", 0.1597, 0.2655, 0.5524], ["Ge", 0.1234, 0.2047, 0.5049], ["O", 0.8698, 0.897, 0.9108], ["O", 0.3741, 0.0135, 0.5553], ["N", 0.6601, 0.2925, 0.8889], ["O", 0.7156, 0.2117, 0.4795], ["O", 0.8578, 0.3414, 0.9027], ["B", 0.1202, 0.6233, 0.6505], ["B", 0.6031, 0.1997, 0.9094], ["O", 0.1574, 0.4828, 0.7954], ["B", 0.7764, 0.3081, 0.8748], ["O", 0.4549, 0.1818, 0.5288], ["O", 0.3818, 0.5103, 0.585], ["O", 0.5124, 0.5703, 0.5378], ["O", 0.3308, 0.0729, 0.4904], ["N", 0.3487, 0.3512, 0.6464], ["B", 0.0823, 0.6941, 0.8898], ["B", 0.8409, 0.372, 0.9406], ["O", 0.2253, 0.1347, 0.826], ["O", 0.6669, 0.1842, 0.6827], ["O", 0.3526, 0.9169, 0.446], ["O", 0.9006, 0.271, 0.649], ["O", 0.5452, 0.0394, 0.469], ["B", 0.241, 0.2175, 0.9686], ["O", 0.927, 0.8044, 0.657], ["O", 0.9704, 0.9601, 0.47], ["N", 0.6129, 0.5627, 0.458], ["Ge", 0.9955, 0.3048, 0.6887], ["O", 0.9629, 0.8363, 0.5904], ["O", 0.6071, 0.6641, 0.9778], ["O", 0.3638, 0.4296, 0.5225], ["B", 0.7111, 0.2971, 0.577], ["O", 0.6404, 0.3796, 0.7], ["O", 0.8885, 0.5342, 0.5625], ["B", 0.388, 0.0875, 0.5252], ["O", 0.9924, 0.2723, 0.4987], ["O", 0.7747, 0.9905, 0.457], ["Ge", 0.2714, 0.2395, 0.6705], ["O", 0.1064, 0.9682, 0.9318], ["O", 0.6463, 0.772, 0.4873], ["B", 0.113, 0.9588, 0.5129], ["O", 0.268, 0.8583, 0.9418], ["O", 0.5326, 0.8566, 0.801], ["B", 0.1454, 0.8364, 0.846], ["B", 0.6218, 0.2894, 0.6773], ["B", 0.1353, 0.6078, 0.4674], ["O", 0.8143, 0.1185, 0.8086], ["O", 0.0535, 0.5926, 0.6805], ["O", 0.7935, 0.9492, 0.7715], ["B", 0.8929, 0.2655, 0.6098], ["B", 0.5766, 0.9257, 0.8288], ["O", 0.1785, 0.5161, 0.7271], ["O", 0.4137, 0.8372, 0.9837], ["O", 0.125, 0.6446, 0.9851], ["B", 0.1102, 0.8601, 0.7738], ["O", 0.1371, 0.8895, 0.8106], ["B", 0.9585, 0.8765, 0.6859], ["O", 0.8088, 0.2984, 0.8375], ["O", 0.1315, 0.9415, 0.746], ["O", 0.4193, 0.7231, 0.9253], ["B", 0.5034, 0.2349, 0.5605], ["B", 0.8749, 0.6511, 0.8301], ["O", 0.1277, 0.145, 0.4527], ["B", 0.292, 0.9732, 0.4744], ["B", 0.8717, 0.6336, 0.5436], ["B", 0.2226, 0.4789, 0.7624], ["O", 0.1069, 0.1141, 0.8818], ["O", 0.5164, 0.9315, 0.8634], ["N", 0.2316, 0.5887, 0.6378], ["Ge", 0.4805, 0.9937, 0.7249], ["N", 0.5517, 0.2449, 0.9454], ["O", 0.2812, 0.0947, 0.643], ["Ge", 0.5419, 0.6347, 0.9295], ["O", 0.3099, 0.1379, 0.8861], ["O", 0.3566, 0.2026, 0.7098], ["O", 0.1256, 0.6346, 0.4288], ["B", 0.3691, 0.8019, 0.948], ["O", 0.2149, 0.657, 0.5546], ["N", 0.7626, 0.6658, 0.527], ["B", 0.2104, 0.1261, 0.8653], ["O", 0.1024, 0.067, 0.5262], ["O", 0.84, 0.3911, 0.5174], ["O", 0.3135, 0.2999, 0.9807], ["O", 0.4333, 0.2702, 0.5897], ["B", 0.751, 0.772, 0.5064], ["O", 0.5117, 0.3636, 0.7656], ["O", 0.9073, 0.7004, 0.7958], ["B", 0.8652, 0.8057, 0.935], ["B", 0.5486, 0.8054, 0.7658], ["B", 0.3266, 0.0115, 0.6685], ["B", 0.4544, 0.3073, 0.6271], ["B", 0.093, 0.3187, 0.5788], ["B", 0.1487, 0.9418, 0.7072], ["B", 0.7571, 0.0228, 0.8005], ["N", 0.747, 0.2678, 0.7673], ["B", 0.2599, 0.7083, 0.5224], ["O", 0.6159, 0.2545, 0.5601], ["Ge", 0.2731, 0.453, 0.6157], ["O", 0.5448, 0.8638, 0.5625], ["O", 0.1372, 0.4044, 0.6017], ["O", 0.6143, 0.7116, 0.7626], ["O", 0.4959, 0.8491, 0.7332], ["B", 0.5185, 0.014, 0.8909], ["O", 0.0982, 0.7307, 0.8515], ["B", 0.8602, 0.0071, 0.9258]]}, "structure_after_r2scan": {"lattice_angstrom": [[11.782, 0.0, 0.0], [0.0, 11.782, 0.0], [0.0, 0.0, 34.209]], "sites_fractional": [["Ga", 0.0312, 0.0372, 0.4282], ["In", 0.2494, 0.251, 0.4242], ["Ga", 0.998, 0.4937, 0.4315], ["In", 0.2512, 0.7661, 0.4278], ["Ga", 0.4841, 0.9826, 0.4281], ["In", 0.765, 0.2681, 0.4313], ["Ga", 0.4951, 0.4877, 0.4303], ["In", 0.6873, 0.6977, 0.4261], ["As", 0.1126, 0.3784, 0.3854], ["As", 0.3914, 0.1268, 0.3864], ["As", 0.1136, 0.8863, 0.386], ["As", 0.3897, 0.63, 0.3891], ["As", 0.614, 0.369, 0.3873], ["As", 0.8887, 0.134, 0.3877], ["As", 0.6071, 0.8667, 0.3861], ["As", 0.8786, 0.6285, 0.3925], ["Ga", 0.0014, 0.2517, 0.3432], ["In", 0.2529, 0.0035, 0.3436], ["Ga", 0.9969, 0.7513, 0.3461], ["In", 0.2527, 0.5058, 0.3458], ["Ga", 0.5026, 0.2499, 0.3429], ["In", 0.7521, 0.9997, 0.3466], ["Ga", 0.4965, 0.7471, 0.3424], ["In", 0.7518, 0.5008, 0.3457], ["As", 0.1151, 0.125, 0.3013], ["As", 0.385, 0.375, 0.3013], ["As", 0.1151, 0.625, 0.3013], ["As", 0.385, 0.875, 0.3013], ["As", 0.6151, 0.125, 0.3013], ["As", 0.885, 0.375, 0.3013], ["As", 0.6151, 0.625, 0.3013], ["As", 0.885, 0.875, 0.3013], ["Ga", 0.0, 0.0, 0.2583], ["In", 0.25, 0.25, 0.2583], ["Ga", 0.0, 0.5, 0.2583], ["In", 0.25, 0.75, 0.2583], ["Ga", 0.5, 0.0, 0.2583], ["In", 0.75, 0.25, 0.2583], ["Ga", 0.5, 0.5, 0.2583], ["In", 0.75, 0.75, 0.2583], ["As", 0.1151, 0.375, 0.2153], ["As", 0.385, 0.125, 0.2153], ["As", 0.1151, 0.875, 0.2153], ["As", 0.385, 0.625, 0.2153], ["As", 0.6151, 0.375, 0.2153], ["As", 0.885, 0.125, 0.2153], ["As", 0.6151, 0.875, 0.2153], ["As", 0.885, 0.625, 0.2153], ["Ga", 0.0, 0.25, 0.1722], ["In", 0.25, 0.0, 0.1722], ["Ga", 0.0, 0.75, 0.1722], ["In", 0.25, 0.5, 0.1722], ["Ga", 0.5, 0.25, 0.1722], ["In", 0.75, 0.0, 0.1722], ["Ga", 0.5, 0.75, 0.1722], ["In", 0.75, 0.5, 0.1722], ["As", 0.1151, 0.125, 0.1292], ["As", 0.385, 0.375, 0.1292], ["As", 0.1151, 0.625, 0.1292], ["As", 0.385, 0.875, 0.1292], ["As", 0.6151, 0.125, 0.1292], ["As", 0.885, 0.375, 0.1292], ["As", 0.6151, 0.625, 0.1292], ["As", 0.885, 0.875, 0.1292], ["Ga", 0.0018, 0.0036, 0.0856], ["In", 0.2539, 0.244, 0.0848], ["Ga", 0.9963, 0.4995, 0.0869], ["In", 0.2473, 0.7509, 0.0852], ["Ga", 0.5031, 0.0015, 0.0876], ["In", 0.7469, 0.2514, 0.082], ["Ga", 0.5022, 0.4934, 0.0873], ["In", 0.7578, 0.7434, 0.0876], ["As", 0.1084, 0.3728, 0.0459], ["As", 0.388, 0.112, 0.0416], ["As", 0.1092, 0.8741, 0.0416], ["As", 0.3853, 0.6151, 0.046], ["As", 0.5952, 0.3707, 0.039], ["As", 0.8954, 0.1277, 0.0396], ["As", 0.6314, 0.8824, 0.0474], ["As", 0.8819, 0.6174, 0.0416], ["Ga", 0.0012, 0.2668, 0.9957], ["In", 0.267, 0.9668, 0.9986], ["Ga", 0.0144, 0.7292, 0.9991], ["In", 0.2304, 0.5078, 0.0042], ["Ga", 0.4593, 0.2505, 0.9919], ["In", 0.7896, 0.966, 0.0019], ["Ga", 0.513, 0.7488, 0.0146], ["In", 0.713, 0.5285, 0.0024], ["O", 0.1228, 0.2151, 0.9674], ["B", 0.0527, 0.0466, 0.9097], ["B", 0.0631, 0.5524, 0.7196], ["O", 0.2214, 0.6683, 0.4878], ["O", 0.0931, 0.7645, 0.9238], ["O", 0.8186, 0.1044, 0.7315], ["O", 0.9352, 0.9425, 0.7255], ["B", 0.8719, 0.9157, 0.475], ["O", 0.6318, 0.0654, 0.7549], ["B", 0.8197, 0.423, 0.5558], ["B", 0.3331, 0.3716, 0.4881], ["O", 0.4646, 0.5687, 0.7711], ["O", 0.9254, 0.5401, 0.8439], ["O", 0.2407, 0.2078, 0.7679], ["O", 0.9891, 0.2717, 0.5823], ["B", 0.3513, 0.082, 0.9226], ["Ge", 0.6399, 0.9531, 0.5776], ["B", 0.3354, 0.1662, 0.7495], ["O", 0.0645, 0.5227, 0.4813], ["N", 0.7116, 0.7973, 0.6426], ["O", 0.1833, 0.9133, 0.4834], ["N", 0.1461, 0.2081, 0.6653], ["O", 0.3927, 0.0728, 0.7611], ["O", 0.0831, 0.7268, 0.7665], ["O", 0.8919, 0.8167, 0.9754], ["O", 0.153, 0.2737, 0.8267], ["O", 0.305, 0.9332, 0.6942], ["O", 0.3822, 0.3955, 0.4525], ["B", 0.4192, 0.4616, 0.7742], ["O", 0.9761, 0.5761, 0.7448], ["O", 0.0999, 0.7295, 0.6344], ["O", 0.4822, 0.021, 0.6859], ["B", 0.0112, 0.5149, 0.8688], ["Ge", 0.2564, 0.6996, 0.6042], ["O", 0.8128, 0.1757, 0.5877], ["B", 0.0124, 0.8113, 0.6319], ["O", 0.0519, 0.8514, 0.5306], ["B", 0.7557, 0.234, 0.8067], ["B", 0.9222, 0.3476, 0.4916], ["O", 0.7405, 0.3589, 0.5748], ["O", 0.1075, 0.9614, 0.6889], ["O", 0.4457, 0.0174, 0.9281], ["O", 0.8536, 0.8168, 0.4949], ["O", 0.2001, 0.8818, 0.8787], ["B", 0.987, 0.6623, 0.7714], ["O", 0.0339, 0.5821, 0.9011], ["O", 0.0773, 0.4222, 0.8622], ["B", 0.5791, 0.5961, 0.7714], ["O", 0.7097, 0.9822, 0.5316], ["Ge", 0.5851, 0.3945, 0.9282], ["O", 0.9417, 0.0795, 0.9151], ["O", 0.7914, 0.6886, 0.8543], ["B", 0.8567, 0.0066, 0.7467], ["O", 0.663, 0.5158, 0.7688], ["Ge", 0.6173, 0.6162, 0.507], ["B", 0.7058, 0.1555, 0.7379], ["O", 0.7048, 0.9519, 0.837], ["O", 0.8944, 0.3805, 0.453], ["B", 0.4167, 0.4976, 0.5463], ["B", 0.2083, 0.192, 0.8061], ["B", 0.1144, 0.382, 0.8272], ["Ge", 0.4172, 0.8428, 0.5656], ["O", 0.2932, 0.1169, 0.956], ["O", 0.9406, 0.6991, 0.5575], ["O", 0.5914, 0.1065, 0.8918], ["O", 0.6321, 0.672, 0.8942], ["O", 0.3045, 0.4509, 0.7763], ["N", 0.4843, 0.5006, 0.9355], ["B", 0.1615, 0.867, 0.9184], ["O", 0.77, 0.0371, 0.9486], ["O", 0.8125, 0.703, 0.9242], ["Ge", 0.1536, 0.0737, 0.6342], ["O", 0.2486, 0.2891, 0.4848], ["O", 0.8998, 0.3513, 0.968], ["O", 0.7302, 0.441, 0.9483], ["O", 0.5567, 0.2712, 0.6486], ["N", 0.685, 0.8168, 0.6725], ["O", 0.3504, 0.7741, 0.5242], ["Ge", 0.624, 0.375, 0.7571], ["B", 0.7463, 0.6873, 0.8909], ["N", 0.3433, 0.8167, 0.61], ["Ge", 0.691, 0.0524, 0.4874], ["B", 0.9933, 0.8024, 0.5596], ["O", 0.1709, 0.2452, 0.5526], ["Ge", 0.1263, 0.1887, 0.5054], ["O", 0.862, 0.8939, 0.9117], ["O", 0.4279, 0.994, 0.5569], ["N", 0.6388, 0.3073, 0.8877], ["O", 0.7346, 0.1924, 0.4838], ["O", 0.84, 0.3468, 0.8997], ["B", 0.1216, 0.6222, 0.6532], ["B", 0.5898, 0.2109, 0.9088], ["O", 0.1134, 0.4496, 0.7946], ["B", 0.7537, 0.3219, 0.873], ["O", 0.4454, 0.1804, 0.534], ["O", 0.3699, 0.5176, 0.5828], ["O", 0.5131, 0.5596, 0.5384], ["O", 0.3257, 0.0535, 0.4998], ["N", 0.3594, 0.3467, 0.6428], ["B", 0.0826, 0.6855, 0.8952], ["B", 0.8283, 0.3747, 0.9385], ["O", 0.2326, 0.0953, 0.8254], ["O", 0.6604, 0.1879, 0.6999], ["O", 0.355, 0.9099, 0.4508], ["O", 0.933, 0.1839, 0.6424], ["O", 0.5534, 0.0393, 0.4705], ["B", 0.2359, 0.2213, 0.9675], ["O", 0.9588, 0.8494, 0.6646], ["O", 0.9822, 0.9546, 0.4726], ["N", 0.6096, 0.5607, 0.4585], ["Ge", 0.0043, 0.2681, 0.6795], ["O", 0.9872, 0.8535, 0.5965], ["O", 0.6071, 0.6716, 0.9788], ["O", 0.36, 0.4251, 0.5221], ["B", 0.7279, 0.2431, 0.5747], ["O", 0.5936, 0.3783, 0.7061], ["O", 0.852, 0.5247, 0.5715], ["B", 0.4022, 0.0735, 0.5294], ["O", 0.0028, 0.2699, 0.4982], ["O", 0.7876, 0.9734, 0.4564], ["Ge", 0.2941, 0.2379, 0.6724], ["O", 0.0987, 0.964, 0.9329], ["O", 0.6533, 0.7687, 0.4853], ["B", 0.0853, 0.9452, 0.5074], ["O", 0.2641, 0.8623, 0.9454], ["O", 0.5395, 0.8566, 0.8144], ["B", 0.1684, 0.8117, 0.8495], ["B", 0.6038, 0.2782, 0.6864], ["B", 0.1341, 0.6053, 0.4687], ["O", 0.781, 0.1262, 0.8185], ["O", 0.0501, 0.5857, 0.681], ["O", 0.8272, 0.9597, 0.7819], ["B", 0.9137, 0.2112, 0.6044], ["B", 0.6007, 0.9077, 0.8429], ["O", 0.1629, 0.5013, 0.73], ["O", 0.4085, 0.838, 0.9875], ["O", 0.1282, 0.6351, 0.9877], ["B", 0.1495, 0.8165, 0.7762], ["O", 0.1866, 0.846, 0.812], ["B", 0.9951, 0.9181, 0.6941], ["O", 0.7783, 0.3177, 0.8342], ["O", 0.1899, 0.8811, 0.7462], ["O", 0.4168, 0.7322, 0.9272], ["B", 0.5177, 0.2263, 0.5613], ["B", 0.8744, 0.6394, 0.8325], ["O", 0.1336, 0.135, 0.4525], ["B", 0.2883, 0.9597, 0.4796], ["B", 0.8513, 0.627, 0.5528], ["B", 0.1951, 0.4667, 0.7672], ["O", 0.111, 0.0982, 0.8805], ["O", 0.5473, 0.9151, 0.8792], ["N", 0.2245, 0.58, 0.6369], ["Ge", 0.5098, 0.0071, 0.7371], ["N", 0.5418, 0.2518, 0.9458], ["O", 0.322, 0.0913, 0.6504], ["Ge", 0.5356, 0.6398, 0.9321], ["O", 0.3156, 0.1083, 0.8864], ["O", 0.3678, 0.2234, 0.7157], ["O", 0.1276, 0.6332, 0.4301], ["B", 0.3659, 0.8067, 0.9513], ["O", 0.2008, 0.6683, 0.557], ["N", 0.7556, 0.6612, 0.5289], ["B", 0.217, 0.0954, 0.8653], ["O", 0.0903, 0.0529, 0.5249], ["O", 0.8561, 0.3946, 0.5196], ["O", 0.3063, 0.306, 0.9803], ["O", 0.474, 0.3055, 0.5865], ["B", 0.7572, 0.76, 0.5043], ["O", 0.4837, 0.3659, 0.777], ["O", 0.9067, 0.6886, 0.7983], ["B", 0.8583, 0.8037, 0.9363], ["B", 0.5535, 0.8085, 0.7784], ["B", 0.3726, 0.0105, 0.6758], ["B", 0.4706, 0.3099, 0.6267], ["B", 0.1019, 0.3007, 0.5777], ["B", 0.2006, 0.9243, 0.7106], ["B", 0.7666, 0.0139, 0.8106], ["N", 0.7132, 0.2567, 0.7681], ["B", 0.2561, 0.7059, 0.5245], ["O", 0.6281, 0.1936, 0.5625], ["Ge", 0.2728, 0.4468, 0.6146], ["O", 0.5634, 0.8207, 0.5632], ["O", 0.1417, 0.3894, 0.6003], ["O", 0.6078, 0.7067, 0.7749], ["O", 0.5114, 0.8611, 0.7459], ["B", 0.5303, 0.0119, 0.8994], ["O", 0.1173, 0.7091, 0.8572], ["B", 0.8565, 0.0061, 0.9249]]}, "definitions": "The barrier for holes is the channel's valence edge less the insulator's, and that for electrons is the insulator's conduction edge less the channel's. By our own rule, the glass's valence edge passes over one filled level for every 20 anions, which in oxides usually puts it 0.2 to 0.7 eV under the highest, and with nitrogen can put it further. Its conduction edge passes over up to as many empty levels that are spread over fewer than ten atoms.", "notes_on_the_results": {"why_null": "Most of this design's stacks have no gap, so charge can cross their interfaces and pin the line-up. The mean barriers are left null, as are those of each stack with no gap."}, "run_times": ["r²SCAN and HSE06 on the channel's crystal in our DFT code (8 atoms): 279 s on 16 vCPUs (AMD EPYC).", "melt, quench and vibrations of the glass with PET-MAD, 6 runs (126 atoms): 2,555 to 2,864 s each on 4 vCPUs (AMD EPYC).", "r²SCAN relaxation of the glass in our DFT code, 6 runs (126 atoms): 350 to 715 s each on 16 vCPUs (AMD EPYC, Intel Xeon).", "levels of the glass in our DFT code, once with HSE06 and twice with dielectric-dependent PBE0, 6 runs (126 atoms): 288 to 702 s each on 16 vCPUs (AMD EPYC, Intel Xeon).", "melt and quench of the insulator on the channel with PET-MAD, 10 runs (276 atoms): 742 to 2,547 s each on 16 vCPUs (AMD EPYC, Intel Xeon).", "r²SCAN relaxation of the stack in our DFT code, 10 runs (276 atoms): 318 to 1,086 s each on 16 vCPUs (AMD EPYC, Intel Xeon)."]}